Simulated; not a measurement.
{"formula": "CaRh2PdC", "space_group": "P4/mmm", "property": "electric field gradients and quadrupole couplings", "method": {"name": "r²SCAN", "program": "our DFT code", "known_error": "In our tests on 74 crystals, 83 quadrupole couplings of various elements lay typically 10% from the measured ones, and within 25% four times in five, though small ones can be far off."}, "notes": ["The gradients are for atoms at rest. Vzz is the tensor's principal value of largest size. A coupling is the size of eQVzz/h, for the isotope's tabulated quadrupole moment Q (Stone, IAEA, INDC(NDS)-0833, 2021).", "The gradient at Pd is what is left of large parts that cancel. In our repeats of gradients over 0.3 × 10²¹ V/m² that passed our other checks, our DFT code's and VASP's sizes differed by over a quarter at 3 of 36 sites of Pd and 12 of 55 of Pt."], "caution": "Some of these results are doubtful; see the notes after them.", "structure": {"cell": {"a": 4.09, "c": 4.325}, "sites": [["Ca", "1a", 0, 0, 0], ["Rh", "2e", 0, 0.5, 0.5], ["Pd", "1c", 0.5, 0.5, 0], ["C", "1d", 0.5, 0.5, 0.5]], "relaxed_in": "r²SCAN", "starting_structure": "a calculated one from the Alexandria database"}, "values": {"sites": {"Ca": {"Vzz_1e21_V_per_m2": -0.65, "asymmetry": 0.0, "Vzz_axis": "along c", "isotope": "43Ca", "quadrupole_coupling_size_MHz": 0.643, "highest_NQR_line_MHz": 0.138}, "Rh": {"Vzz_1e21_V_per_m2": 2.14, "asymmetry": 0.24}, "Pd": {"Vzz_1e21_V_per_m2": -3.25, "asymmetry": 0.0, "isotope": "105Pd", "quadrupole_coupling_size_MHz": 51.9, "highest_NQR_line_MHz": 15.6}, "C": {"Vzz_1e21_V_per_m2": 2.25, "asymmetry": 0.0}}}, "ground_state": {"method": "r²SCAN", "program": "our DFT code", "energy_above_hull_meV_per_atom": 50, "magnetic_order": "none"}, "notes_on_the_results": {"notes": ["At Rh, Pd and C, a coarser mesh of k-points may change the gradient by up to a quarter, or by 0.04 × 10²¹ V/m² where it is small."]}, "run_times": {"this_property": ["Our DFT code, r²SCAN single point with electric field gradients, 2 runs (5 atoms): 13 s (2,420 k-points) and 24 s (5,096 k-points) on 4 vCPUs (AMD EPYC)."]}}